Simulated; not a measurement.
{"formula": "Y2ZrNiCu2Al3", "space_group": "Amm2", "property": "electric field gradients and quadrupole couplings", "method": {"name": "r²SCAN", "program": "our DFT code", "known_error": "In our tests on 74 crystals, 83 quadrupole couplings of various elements lay typically 10% from the measured ones, and within 25% four times in five, though small ones can be far off."}, "notes": ["The gradients are for atoms at rest. Vzz is the tensor's principal value of largest size. A coupling is the size of eQVzz/h, for the isotope's tabulated quadrupole moment Q (Stone, IAEA, INDC(NDS)-0833, 2021). A site's number counts its element's sites in the structure's order.", "The gradient at Ni is less sure than the known error says. In our repeats of gradients over 0.3 × 10²¹ V/m² that passed our other checks, our DFT code's and VASP's sizes differed by over a quarter at 17 of 48 sites of Ni and 12 of 44 of Ir, against 4% of all others."], "caution": "Some of these results are doubtful; see the notes after them.", "values": {"sites": {"Y": {"Vzz_1e21_V_per_m2": -3.02, "asymmetry": 0.75}, "Zr": {"Vzz_1e21_V_per_m2": -1.59, "asymmetry": 0.01, "isotope": "91Zr", "quadrupole_coupling_size_MHz": 6.75, "highest_NQR_line_MHz": 2.03}, "Ni": {"Vzz_1e21_V_per_m2": -1.99, "asymmetry": 0.43, "isotope": "61Ni", "quadrupole_coupling_size_MHz": 7.8, "highest_NQR_line_MHz": 4.02}, "Cu": {"Vzz_1e21_V_per_m2": 2.49, "asymmetry": 0.2, "Vzz_axis": "along a", "isotope": "63Cu", "quadrupole_coupling_size_MHz": 13.2, "highest_NQR_line_MHz": 6.67}, "Al1": {"Vzz_1e21_V_per_m2": 0.47, "asymmetry": 0.85, "isotope": "27Al", "quadrupole_coupling_size_MHz": 1.66, "highest_NQR_line_MHz": 0.449}, "Al2": {"Vzz_1e21_V_per_m2": -1.0, "asymmetry": 0.69, "isotope": "27Al", "quadrupole_coupling_size_MHz": 3.55, "highest_NQR_line_MHz": 0.988}}}, "structure": {"cell": {"a": 3.944, "b": 11.993, "c": 6.816}, "sites": [["Y", "4d", 0, 0.2053, 0], ["Zr", "2a", 0, 0, 0.3898], ["Ni", "2a", 0, 0, 0.784], ["Cu", "4e", 0.5, 0.1587, 0.2986], ["Al", "2b", 0.5, 0, 0.0328], ["Al", "4e", 0.5, 0.1133, 0.6731]], "relaxed_in": "r²SCAN", "starting_structure": "a calculated one from the Open Quantum Materials Database"}, "ground_state": {"method": "r²SCAN", "program": "our DFT code", "energy_above_hull_meV_per_atom": 30, "magnetic_order": "none"}, "notes_on_the_results": {"notes": ["By Löwdin's projections, Cu's d orbitals hold 9.66 electrons, and dxy + dx²−y² − (dxz + dyz)/2 − dz² is +0.01, with z along the axis of Vzz. These counts move charge from anions to cations, so they compare only between sites with like neighbours, and to about 0.03 electron. A positive imbalance makes Vzz more positive, but uneven p orbitals, which aren't counted, often outweigh it.", "At Y, Zr, Ni, Al1 and Al2, a coarser mesh of k-points may change the gradient by up to a quarter, or by 0.04 × 10²¹ V/m² where it is small.", "Where the asymmetry is near 1, Vzz's sign and axis say little."]}, "run_times": {"this_property": ["Our DFT code, r²SCAN single point with electric field gradients, 2 runs (9 atoms): 18 s (1,152 k-points) and 34 s (2,496 k-points) on 16 vCPUs (AMD EPYC).", "Our DFT code, r²SCAN single point (9 atoms, 540 k-points): 48 s on 4 vCPUs (AMD EPYC).", "Together these used 17 vCPU-minutes."]}}